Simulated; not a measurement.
{"formula": "K4BaSi3O9", "space_group": "Ama2", "property": "phonon spectrum", "method": {"name": "harmonic phonons by finite displacements in r²SCAN", "program": "The DFT code for the forces and phonopy 4.13 for the interpolation, with our own scripts for the force constants and sums", "known_error": "In our tests of r²SCAN on insulators without moments, the highest optical frequency at Γ, without any longitudinal shift, was typically 1.3% from the measured one (91 crystals) and the entropy at 298 K 1.2% (62), with nine in ten within about 6 and 4%, but one soft polar mode was 30% too low."}, "notes": ["The force constants are from frozen waves at 6 distinct wavevectors, on a superlattice that is at least 14 Å across.", "The LO–TO splitting is from Born charges and ε∞ found by perturbation theory with r²SCAN.", "The optical frequencies at Γ are without the shift of the longitudinal modes.", "The sums over the modes are given whether or not the crystal survives to each temperature, and leave out anharmonicity and thermal expansion.", "An instability between the calculated wavevectors could be missed, as could a weak one to a uniform strain.", "The Debye temperature is that of a Debye spectrum with the same mean frequency, and can lie far from the usual one, which rests on the sound waves.", "The dispersion's lines are in the reciprocal axes of the conventional cell, and run from Γ up to the wave that doubles the primitive cell. A point with * is interpolated, which is least sure for the lowest branches, and can make a real mode imaginary. At ζ = 0 the longitudinal modes have their shift for that direction. Only the lowest and the highest modes are listed, and … stands for the rest.", "Wavevectors q are in the reciprocal axes of the conventional cell.", "The remaining notes are on the crystal's structure and ground state.", "The gap in r²SCAN is typically 20 to 30% too narrow, by our tests."], "caution": "Some of these results are doubtful; see the notes after them.", "structure": {"cell": {"a": 11.141, "b": 8.117, "c": 11.974}, "sites": [["K", "4a", 0, 0, 0], ["K", "4a", 0, 0, 0.4725], ["K", "4b", 0.25, 0.0496, 0.6876], ["K", "4b", 0.25, 0.2422, 0.9696], ["Ba", "4b", 0.25, 0.0033, 0.2255], ["Si", "4b", 0.25, 0.2725, 0.4274], ["Si", "8c", 0.0266, 0.3028, 0.246], ["O", "4a", 0, 0, 0.7172], ["O", "4b", 0.25, 0.0814, 0.4619], ["O", "4b", 0.25, 0.4079, 0.5235], ["O", "8c", 0.0856, 0.2248, 0.1362], ["O", "8c", 0.0923, 0.2782, 0.7971], ["O", "8c", 0.132, 0.3065, 0.3452]], "relaxed_in": "r²SCAN", "starting_structure": "a calculated one from the Materials Project"}, "values": {"has_imaginary_modes": null, "highest_frequency_cm-1": 1086, "optical_frequencies_at_gamma_cm-1": [15, 41, 55, 55, 67, 68, 77, 78, 84, 84, 91, 94, 97, 101, 105, 106, 106, 110, 114, 117, 120, 121, 121, 121, 130, 132, 133, 136, 139, 140, 142, 142, 153, 158, 159, 163, 166, 170, 173, 173, 175, 175, 182, 188, 193, 223, 237, 243, 249, 264, 273, 277, 279, 298, 314, 322, 329, 331, 332, 361, 371, 372, 390, 424, 425, 432, 442, 459, 468, 472, 477, 479, 482, 494, 510, 559, 586, 586, 643, 656, 686, 893, 900, 906, 918, 924, 926, 965, 989, 998, 1014, 1018, 1019, 1020, 1022, 1029, 1031, 1034, 1069], "highest_longitudinal_frequency_at_gamma_cm-1": 1083, "frequencies_at_zone_boundary_cm-1": {"q = (0, 1/2, 1/2)": [18, 44, 59, 65, 67, 70, 75, 75, 82, 83, 85, 89, 91, 94, 99, 100, 102, 104, 109, 111, 112, 114, 117, 117, 120, 123, 123, 128, 134, 136, 139, 140, 144, 145, 147, 156, 157, 159, 159, 160, 167, 169, 171, 177, 177, 181, 192, 199, 213, 222, 237, 257, 265, 276, 279, 280, 299, 308, 326, 332, 342, 344, 362, 368, 370, 385, 430, 435, 443, 451, 453, 457, 471, 472, 482, 486, 502, 511, 554, 582, 588, 643, 660, 688, 896, 901, 910, 917, 924, 938, 968, 992, 992, 1015, 1021, 1022, 1026, 1027, 1032, 1040, 1051, 1086], "q = (1/2, 0, 0)": [38, 38, 49, 49, 50, 50, 62, 62, 73, 73, 78, 78, 86, 86, 94, 94, 98, 98, 104, 104, 113, 113, 118, 118, 121, 121, 125, 125, 134, 134, 142, 142, 148, 148, 153, 153, 154, 154, 164, 164, 167, 167, 175, 175, 185, 185, 196, 196, 234, 234, 249, 249, 265, 265, 277, 277, 308, 308, 323, 323, 348, 348, 350, 350, 385, 385, 433, 433, 445, 445, 455, 455, 476, 476, 500, 500, 503, 503, 566, 566, 616, 616, 677, 677, 895, 895, 914, 914, 936, 936, 977, 977, 1009, 1009, 1019, 1019, 1027, 1027, 1032, 1032, 1070, 1070], "q = (1/2, 1/2, 1/2)": [38, 52, 56, 62, 69, 75, 76, 77, 79, 81, 84, 86, 90, 95, 100, 100, 104, 106, 110, 112, 114, 116, 118, 121, 126, 126, 128, 130, 134, 136, 138, 140, 141, 147, 150, 151, 156, 157, 158, 159, 161, 164, 169, 180, 184, 184, 186, 187, 220, 223, 245, 249, 263, 264, 281, 284, 298, 307, 326, 333, 348, 351, 357, 362, 378, 380, 436, 439, 443, 444, 450, 453, 469, 470, 488, 497, 502, 504, 562, 564, 612, 620, 677, 681, 893, 899, 916, 920, 926, 931, 975, 975, 1008, 1017, 1020, 1020, 1024, 1030, 1033, 1035, 1051, 1086], "q = (0, 0, 1)": [39, 47, 52, 65, 66, 67, 75, 76, 83, 83, 84, 85, 90, 97, 98, 104, 104, 106, 107, 114, 116, 117, 118, 120, 122, 126, 126, 128, 132, 133, 134, 137, 142, 142, 144, 146, 153, 161, 166, 167, 168, 170, 172, 175, 178, 180, 183, 185, 218, 235, 240, 253, 262, 270, 281, 282, 311, 320, 331, 332, 345, 345, 361, 372, 374, 385, 426, 430, 442, 443, 449, 450, 460, 470, 478, 480, 484, 521, 556, 585, 589, 639, 662, 695, 899, 900, 917, 919, 924, 927, 970, 989, 991, 1013, 1022, 1024, 1028, 1031, 1037, 1051, 1054, 1062], "q = (1/2, 0, 1)": [49, 49, 53, 53, 70, 70, 82, 82, 84, 84, 91, 91, 100, 100, 103, 103, 106, 106, 108, 108, 116, 116, 121, 121, 127, 127, 133, 133, 135, 135, 136, 136, 140, 140, 146, 146, 153, 153, 158, 158, 163, 163, 171, 171, 178, 178, 187, 187, 221, 221, 250, 250, 265, 265, 280, 280, 314, 314, 340, 340, 348, 348, 356, 356, 381, 381, 433, 433, 442, 442, 447, 447, 462, 462, 480, 480, 505, 505, 567, 567, 612, 612, 684, 684, 898, 898, 920, 920, 925, 925, 975, 975, 1011, 1011, 1022, 1022, 1027, 1027, 1049, 1049, 1052, 1052]}, "dispersion_cm-1": {"(ζ, 0, 0)": {"ζ = 0": [0, 0, 0, 15, 41, 55, 55, 67, 68, 77, 78, 84, 85, 91, 94, 101, 101, "…", 1029, 1031, 1034, 1069, 1071], "ζ = 1/4*": [23, 26, 28, 39, 48, 57, 62, 64, 71, 73, 73, 77, 82, 90, 98, "…", 1029, 1031, 1034, 1070, 1071], "ζ = 1/2": [38, 38, 49, 49, 50, 50, 62, 62, 73, 73, 78, 78, 86, 86, 94, 94, 98, 98, 103, 103, 113, 113, 118, 118, 121, 121, 125, 125, 134, 134, "…", 1009, 1009, 1019, 1019, 1027, 1027, 1032, 1032, 1070, 1070]}, "(0, ζ, 0)": {"ζ = 0": [0, 0, 0, 15, 41, 55, 55, 68, 68, 78, 79, 85, 85, 91, 94, 97, 104, "…", 1022, 1031, 1034, 1065, 1083], "ζ = 1/2*": [28, 43, 55, 58, 67, 72, 77, 80, 83, 83, 85, 89, 94, 95, 99, "…", 1027, 1030, 1038, 1067, 1074], "ζ = 1": [39, 47, 52, 65, 66, 67, 75, 76, 83, 83, 84, 85, 90, 97, 98, "…", 1031, 1037, 1051, 1054, 1062]}, "(0, 0, ζ)": {"ζ = 0": [0, 0, 0, 15, 41, 55, 55, 67, 68, 77, 79, 84, 85, 91, 94, 97, 101, "…", 1029, 1031, 1034, 1069, 1080], "ζ = 1/2*": [34, 35, 38, 52, 56, 63, 67, 74, 77, 79, 80, 86, 88, 92, 93, "…", 1026, 1035, 1040, 1061, 1073], "ζ = 1": [39, 47, 52, 65, 66, 67, 75, 76, 83, 83, 84, 85, 90, 97, 98, "…", 1031, 1037, 1051, 1054, 1062]}}, "density_of_states": {"bin_width_cm-1": 100, "percent_of_modes": [15, 32, 8, 10, 10, 4, 3, 0, 2, 7, 9]}, "mean_frequency_cm-1": 376, "mean_frequency_by_element_cm-1": {"K": 129, "Ba": 102, "Si": 584, "O": 446}, "debye_temperature_of_the_mean_frequency_K": 720, "widest_gap_cm-1": 198, "branch_groups": [{"branches": 56, "range_cm-1": [0, 286], "kinetic_energy_percent": {"K": 43, "O": 39, "Ba": 11}}, {"branches": 10, "range_cm-1": [298, 390], "kinetic_energy_percent": {"O": 91}}, {"branches": 12, "range_cm-1": [424, 524], "kinetic_energy_percent": {"O": 69, "Si": 30}}, {"branches": 4, "range_cm-1": [554, 644], "kinetic_energy_percent": {"Si": 59, "O": 41}}, {"branches": 2, "range_cm-1": [656, 695], "kinetic_energy_percent": {"Si": 80, "O": 20}}, {"branches": 6, "range_cm-1": [893, 951], "kinetic_energy_percent": {"O": 73, "Si": 27}}, {"branches": 12, "range_cm-1": [965, 1086], "kinetic_energy_percent": {"O": 68, "Si": 32}}], "zero_point_energy_meV_per_atom": 69.8, "vibrational_free_energy_meV_per_atom": {"50 K": 69, "100 K": 67, "200 K": 53, "298 K": 32, "600 K": -67, "1000 K": -253}, "vibrational_entropy_J_per_K_mol_atoms": {"50 K": 2.6, "100 K": 8.0, "200 K": 17.1, "298 K": 24.0, "600 K": 38.5, "1000 K": 50.4}, "isochoric_heat_capacity_J_per_K_mol_atoms": {"50 K": 5.2, "100 K": 10.4, "200 K": 15.7, "298 K": 18.6, "600 K": 22.5, "1000 K": 24.0}, "isochoric_specific_heat_at_298_K_J_per_g_K": 0.607, "mean_on_site_force_constant_N_per_m": {"K": 44, "Ba": 109, "Si": 734, "O": 287}, "rms_displacement_along_one_axis_at_298_K_Å": null, "rms_displacement_along_one_axis_at_0_K_Å": null, "rms_displacement_by_axis_at_298_K_Å": null}, "ground_state": {"method": "r²SCAN", "program": "dft", "energy_above_hull_meV_per_atom": 0, "magnetic_order": "none"}, "notes_on_the_results": {"notes": ["The zone's boundary is listed only where a wave doubles the cell. The softest mode there has 46% of its kinetic energy on O, 35% on Ba and 15% on K. O moves furthest.", "A mode at Γ or on the zone's boundary is too soft, beside the calculation's noise, to be sure of its frequency or that it's real, so the displacements are unsettled and may be far off, and the sums at 50 to 200 K are less sure than the rest."]}, "run_times": {"this_property": ["r²SCAN single point (34 atoms, 24 k-points): 42 s on 4 vCPUs (AMD EPYC).", "r²SCAN single point, 251 runs: from 9 s (34 atoms, 24 k-points) to 35 s (68 atoms, 12 k-points) on 16 vCPUs (AMD EPYC), summing to 86 min.", "r²SCAN DFPT permittivity and Born charges with their ground state (34 atoms, 18 k-points, further k-points of its own for the field's response): 34 s on 16 vCPUs (AMD EPYC).", "phonopy, phonon spectrum and thermal properties from given force constants (34 atoms): 7 s on 4 vCPUs (AMD EPYC).", "phonopy, phonon density of states from given force constants (34 atoms): 3 s on 4 vCPUs (AMD EPYC).", "phonopy, phonon dispersion from given force constants (34 atoms): 2 s on 4 vCPUs (AMD EPYC).", "Together these used 23 vCPU-hours."]}}